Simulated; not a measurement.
{"formula": "CoP", "space_group": "Pnma", "property": "vacancy", "of": {"defect": "Co vacancy", "charge": 0}, "method": {"name": "r²SCAN supercell, relaxed in a fixed cell", "program": "dft", "known_error": "In 25 pure metals the vacancy's energy was 0.3 eV from the measured one on average and up to 1.1 eV off; no alloy or metallic compound was checked, and of magnetic compounds only two oxides, whose O vacancies were 0.3 and 0.9 eV too high."}, "notes": ["It is in a ferromagnetic supercell of 64 atoms that repeats every 9.9 Å.", "In the compound the chemical potential of Co is at most its element's, and wherever it is lower, the vacancy costs less by as much."], "caution": "The crystal's structure or ground state is in some doubt; see the notes after the results.", "structure": {"cell": {"a": 5.004, "b": 3.259, "c": 5.546}, "sites": [["Co", "4c", -0.0015, 0.25, 0.2014], ["P", "4c", 0.1923, 0.25, 0.581]], "relaxed_in": "r²SCAN", "starting_structure": "a measured one from the Crystallography Open Database"}, "values": {"formation_energy_with_its_atom_put_in_its_element_eV": 1.39, "the_same_with_no_atom_moved_eV": 1.72, "element_as": "ferromagnetic fcc Co (space group Fm-3m, lower in r²SCAN than its usual form)", "change_of_net_moment_muB": -2.0}, "ground_state": {"method": "r²SCAN", "program": "dft", "energy_above_hull_meV_per_atom": 0, "magnetic_order": "ferromagnetic"}, "notes_on_the_results": {"notes": ["Relaxing moves the nearest atoms: 6 P by up to 0.19 Å inwards; 2 Co by 0.05 Å inwards.", "A learned potential (PET-OMat) gave DFT its first guess, and found no other low minimum by pushing the atoms around this vacancy.", "The remaining notes are on the crystal's structure and ground state.", "Learned potentials relaxed some other structures of this formula and put them higher, and DFT didn't calculate them, so one may still be lower.", "DFT often gives a metal weak moments that the real one lacks, so this one's may not be real."]}, "run_times": {"this_property": ["The learned potential PET-OMat, relaxations of a supercell with a vacancy (63 atoms, 1 defect position): 38 s on 16 vCPUs (AMD EPYC).", "r²SCAN relaxation in a fixed cell, 2 runs (3×3×3 k-mesh, spin-polarised): 2.1 min (64 atoms, 4 steps) and 2.1 min (63 atoms, 5 steps) on 16 vCPUs (AMD EPYC).", "r²SCAN single point, 3 runs (spin-polarised): from 22 s (8 atoms, 1,728 k-points) to 6.2 min (63 atoms, 6×6×6 k-mesh) on 16 vCPUs (AMD EPYC), summing to 7.9 min.", "r²SCAN single point (8 atoms, 216 k-points, spin-polarised): 13 s on 4 vCPUs (AMD EPYC).", "Together these used 3.4 vCPU-hours.", "Its runs, timed or not, include those on the perfect crystal, but not any shared ones behind its element's energy."]}}